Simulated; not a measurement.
{"formula": "LaPd2AsP", "space_group": "P4/nmm", "property": "relaxed structure and formation energy", "method": {"name": "r²SCAN", "program": "dft", "known_error": "On compounds other than oxides and halides in our tests, it missed measured formation enthalpies by 0.06 eV per atom and volumes by 1.6% on average. Its competing phases and elements may have used any of our builds. Put on one zero, their energies agreed within 0.13 meV per atom in nine of ten, but about one magnetic run in fifty ended in another state."}, "notes": ["A learned potential took the relaxation's first steps, and DFT finished it. No distortion of lower symmetry was looked for, except any that an order of spins or orbitals brings, so the crystal may be unstable against one.", "The hull is built from a list of measured and predicted phases of these elements, in the same method. Most of those were relaxed by a learned potential and then loosely by DFT, which in a few left the potential's cell as it was.", "In our tests the cohesive energies of 22 transition metals missed by 0.4 eV per atom on average, and a compound carries its elements' errors in proportion.", "The states at the Fermi level are averaged over about 0.1 eV.", "A label such as Pd1 counts that element's sites, in the structure's order.", "Our list of phases has no other structure of this formula, so none was compared."], "structure": {"origin_choice": 2, "cell": {"a": 4.392, "c": 9.754}, "sites": [["La", "2c", 0.25, 0.25, 0.2448], ["Pd", "2a", 0.75, 0.25, 0], ["Pd", "2c", 0.25, 0.25, 0.6285], ["As", "2b", 0.75, 0.25, 0.5], ["P", "2c", 0.25, 0.25, 0.8726]], "relaxed_in": "r²SCAN", "before_relaxation": {"source": "a calculated one from the Open Quantum Materials Database", "space_group": "P4/nmm", "origin_choice": 2, "cell": {"a": 4.384, "c": 9.901}, "sites": [["La", "2c", 0.25, 0.25, 0.2437], ["Pd", "2a", 0.75, 0.25, 0], ["Pd", "2c", 0.25, 0.25, 0.6322], ["As", "2b", 0.75, 0.25, 0.5], ["P", "2c", 0.25, 0.25, 0.873]]}}, "values": {"formation_energy_eV_per_atom": -1.033, "energy_above_hull_meV_per_atom": 32, "cohesive_energy_eV_per_atom": 4.71, "band_gap_eV": 0.0, "states_at_fermi_level_per_eV_per_atom": 0.32, "unenhanced_sommerfeld_coefficient_mJ_per_K2_per_mol_of_atoms": 0.77, "density_g_per_cm3": 8.08, "volume_Å3_per_atom": 18.81, "magnetic_order": "none", "dimensions_of_bonding": 3, "is_polar": false, "nearest_neighbours_Å": {"Pd–P": 2.38, "Pd–As": 2.53, "La–Pd": 3.24}, "neighbours": {"La": "8 Pd (4 at 3.24 and 4 at 3.34 Å), 4 P at 3.31 Å and 4 As at 3.32 Å [1 more P at 3.63 Å]", "Pd1": "4 P at 2.52 Å, 4 Pd at 3.11 Å and 4 La at 3.24 Å [PdP₄ tetrahedron, angles 104 to 121°]", "Pd2": "1 P at 2.38 Å, 4 As at 2.53 Å and 4 La at 3.34 Å [distorted PdPAs₄ square pyramid]", "As": "4 Pd at 2.53 Å and 4 La at 3.32 Å", "P": "5 Pd (1 at 2.38 and 4 at 2.52 Å) and 4 La at 3.31 Å"}, "lowest_mixture_of_other_formulas": [{"formula": "La2Pd4P3", "space_group": "I-4m2", "share_of_atoms": 0.6, "formation_energy_eV_per_atom": -1.188, "structure_is_by_analogy": true}, {"formula": "LaPd2As2", "space_group": "P4/nmm", "share_of_atoms": 0.222, "formation_energy_eV_per_atom": -1.013, "structure_is_by_analogy": true}, {"formula": "PdAs2", "space_group": "Pa-3", "share_of_atoms": 0.133, "formation_energy_eV_per_atom": -0.345, "structure_is_from": "the Materials Project"}, {"formula": "LaAs", "space_group": "Fm-3m", "share_of_atoms": 0.044, "formation_energy_eV_per_atom": -1.838, "structure_is_from": "the Materials Project"}], "energy_above_that_mixture_meV_per_atom": 32}, "notes_on_the_results": {"notes": ["Through its 4 As and 4 P, La shares faces with 4 La and 5 Pd, edges with 4 La and 4 Pd, and corners with 4 La and 12 Pd. Through its 4 P, Pd1 shares edges with 4 La and 4 Pd, and corners with 8 La and 8 Pd (Pd–P–Pd 120 to 121°). Through its 4 As and 1 P, Pd2 shares faces with 5 La, edges with 4 Pd, and corners with 4 La and 8 Pd (Pd–P/As–Pd 120 to 121°).", "The formation energy is relative to double hcp La, fcc Pd (ferromagnetic in r²SCAN, unlike the real metal; the moments lower that metal by about 10 meV per Pd atom), black As (not its usual form) and black P (measured enthalpies usually start from red P or else from white P, which lies higher).", "No lower state came from starting with parallel spins."]}, "run_times": {"relaxation_and_ground_state": ["The learned potential PET-MAD, first guess at the structure, which DFT may not use (10 atoms): 16 s on 4 vCPUs (AMD EPYC).", "r²SCAN single point, 5 runs (10 atoms): from 10 s (192 k-points, light settings) to 21 s (486 k-points) on 4 vCPUs (AMD EPYC), summing to 71 s.", "r²SCAN relaxation (10 atoms, 196 k-points, 5 steps): 15 s on 4 vCPUs (AMD EPYC).", "r²SCAN relaxation (10 atoms, 486 k-points, 4 steps): 12 s on 16 vCPUs (AMD EPYC).", "r²SCAN single point with band energies (10 atoms, 256 k-points, bands at 126 k-points): 10 s on 16 vCPUs (AMD EPYC).", "Together these used 13 vCPU-minutes."]}}